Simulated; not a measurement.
{"formula": "Cu4InSn", "space_group": "F-43m", "property": "relaxed structure and formation energy", "method": {"name": "r²SCAN", "program": "dft", "known_error": "On alloys and other crystals with few anions or none in our tests, it missed measured formation enthalpies by 0.05 eV per atom and volumes by 1.5% on average. Its competing phases and elements may have used any of our builds. Put on one zero, their energies agreed within 0.13 meV per atom in nine of ten, but about one magnetic run in fifty ended in another state."}, "notes": ["A learned potential took the relaxation's first steps, and DFT finished it. No distortion of lower symmetry was looked for, except any that an order of spins or orbitals brings, so the crystal may be unstable against one.", "The values with spin–orbit coupling rest on a further run, with no atom moved. All the others leave it out.", "The hull is built from a list of measured and predicted phases of these elements, in the same method. Most of those were relaxed by a learned potential and then loosely by DFT, which in a few left the potential's cell as it was.", "In our tests the cohesive energies of 22 transition metals missed by 0.4 eV per atom on average, and a compound carries its elements' errors in proportion.", "The states at the Fermi level are averaged over about 0.1 eV.", "The formation energy is relative to fcc Cu, tetragonal In and grey Sn.", "Our list of phases has no other structure of this formula, so none was compared.", "r²SCAN puts grey tin, the reference for Sn, about 0.1 eV per atom too far below white tin, the metal (against the real difference in Mehl et al., arXiv:2010.07168). So a metal's formation energy can be about 0.1 eV too high for each Sn atom, as our fit to measured intermetallics also finds, with a wide scatter. That changes its energy above the hull only where elemental Sn is a competing phase."], "values": {"formation_energy_eV_per_atom": 0.035, "energy_above_hull_meV_per_atom": 56, "cohesive_energy_eV_per_atom": 3.5, "band_gap_eV": 0.0, "states_at_fermi_level_per_eV_per_atom": 0.22, "unenhanced_sommerfeld_coefficient_mJ_per_K2_per_mol_of_atoms": 0.52, "density_g_per_cm3": 9.02, "volume_Å3_per_atom": 14.96, "magnetic_order": "none", "formation_energy_with_spin_orbit_eV_per_atom": 0.036, "band_gap_with_spin_orbit_eV": 0.0, "states_at_fermi_level_with_spin_orbit_per_eV_per_atom": 0.22, "dimensions_of_bonding": 3, "is_polar": false, "nearest_neighbours_Å": {"Cu–Cu": 2.51, "Cu–In": 2.95, "Cu–Sn": 2.95}, "neighbours": {"Cu": "6 Cu (3 at 2.51 and 3 at 2.52 Å), 3 In at 2.95 Å and 3 Sn at 2.95 Å [icosahedron]", "In": "12 Cu at 2.95 Å and 4 Sn at 3.08 Å", "Sn": "12 Cu at 2.95 Å and 4 In at 3.08 Å"}, "lowest_mixture_of_other_formulas": [{"formula": "Cu7In3", "space_group": "P-1", "share_of_atoms": 0.556, "formation_energy_eV_per_atom": -0.038, "structure_is_from": "the Materials Project"}, {"formula": "Cu", "share_of_atoms": 0.278}, {"formula": "Sn", "share_of_atoms": 0.167}], "energy_above_that_mixture_meV_per_atom": 56}, "structure": {"cell": {"a": 7.108}, "sites": [["Cu", "16e", 0.6252, 0.6252, 0.6252], ["In", "4a", 0, 0, 0], ["Sn", "4c", 0.25, 0.25, 0.25]], "relaxed_in": "r²SCAN", "before_relaxation": {"source": "a calculated one from the Alexandria database", "space_group": "F-43m", "cell": {"a": 7.214}, "sites": [["Cu", "16e", 0.6253, 0.6253, 0.6253], ["In", "4a", 0, 0, 0], ["Sn", "4c", 0.25, 0.25, 0.25]]}}, "notes_on_the_results": {"notes": ["No lower state came from starting with parallel spins."]}, "run_times": {"relaxation_and_ground_state": ["The learned potential PET-MAD, first guess at the structure, which DFT may not use (6 atoms): 12 s on 4 vCPUs (AMD EPYC).", "r²SCAN single point, 5 runs (6 atoms): from 6 s (7×7×7 k-mesh, light settings) to 10 s (1,024 k-points) on 4 vCPUs (Intel Xeon), summing to 41 s.", "r²SCAN relaxation (6 atoms, 432 k-points, 4 steps): 9 s on 4 vCPUs (Intel Xeon).", "r²SCAN single point with band energies (6 atoms, 8×8×8 k-mesh, bands at 96 k-points): 15 s on 4 vCPUs (Intel Xeon).", "r²SCAN single point with density of states (6 atoms, 6×6×6 k-mesh, 12×12×12 k-mesh for the density of states): 11 s on 4 vCPUs (Intel Xeon).", "r²SCAN+SOC single point with density of states (6 atoms, 6×6×6 k-mesh, 12×12×12 k-mesh for the density of states): 16 s on 16 vCPUs (Intel Xeon).", "Together these used 10 vCPU-minutes."]}}